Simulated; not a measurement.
{"series": "Metals through monolayer 1T-HfS₂ with no defect", "what_changes": "the metal", "about": "These values are gathered from the members' own records, and the series may have further members that aren't given here. A pair of members is compared in the methods that have both. The methods disagree on it if two put it in opposite orders, each by more than any stated margin, and it's otherwise too close to tell if one is within that margin. Signs are counted likewise. A percentage is null where the mean size is within the margin. Agreement between methods doesn't show that they're right.", "quantities": [{"quantity": "the barrier for one neutral atom to pass through, from where it lands on the upper face (0 where it falls into the opening; a low one can hide a deep trap, as it leaves out the energy to get away), in eV", "methods_and_checks": ["Plane-wave PAW DFT in our DFT code, on a neutral, free-standing sheet. r²SCAN+rVV10 (in TaS₂ and NbS₂, rev-vdW-DF2) relaxed the minima and paths, which the learned potential PET-MAD-S 1.6 proposed, and the other functionals are single points at its structures. The barriers are unchecked, as we found no measured one for a metal's passage through a known opening. Against related measurements, mostly on supported sheets or bulk crystals, r²SCAN+rVV10 missed two of our marks. Taking a top under the free atom's energy plus 0.3 eV as passable, it gave 4 of 5 reported outcomes (3 of them inferred with DFT's help), but not the only one that was blocked, Au at bilayer silica. For K on graphene it gave a binding 46% (0.46 eV) stronger, and a height just over 7% lower, than those on graphite, against marks of 25% and 7%. It met our marks on 6 bond lengths in graphene's holes (1.2% off on average; 4 are EXAFS fits of N-doped carbon powders) and on adatoms' sites and magnetism (5 of 6 right, but not Co's site). The search can miss a lower path or minimum. A second one, with other random starts and twice the effort, moved 5 of 58 random cases' barriers by over 0.1 eV: one down by 0.4 eV (53%), and four up by 8 to 14%. Another learned potential led DFT to a barrier over 0.1 eV lower in 2 of 27 (by 4 to 5%), and to such a deeper minimum in 1 of 28 (by 7% of its binding). Cells about twice as large moved 10 barriers by 0.05 eV on average (1.5% of their mean, but 45% of the smallest), and their binding energies by up to 7%, though the cases that depend most on the k-mesh weren't among them. In 4 cases VASP, on the same structures, differed by up to 0.02 eV in the barrier (at most 8%) and up to 0.13 eV in the binding energy (29% of that one)."], "members": [{"member": "Li", "note": "The finer k-mesh moved r²SCAN+rVV10's barrier from 3.70 to 3.99 eV, so it probably depends on the cell's size too. On that mesh the guest leaves a band partly filled, which at this coverage costs an energy that a lone atom wouldn't pay.", "r²SCAN+rVV10": 3.99, "HSE06+rVV10": 3.96, "rev-vdW-DF2": 3.65, "RPBE": 3.64}, {"member": "Na", "note": "The finer k-mesh moved r²SCAN+rVV10's barrier from 4.86 to 5.27 eV, so it probably depends on the cell's size too. On that mesh the guest leaves a band partly filled, which at this coverage costs an energy that a lone atom wouldn't pay.", "r²SCAN+rVV10": 5.27, "HSE06+rVV10": 5.33, "rev-vdW-DF2": 4.86, "RPBE": 4.8}, {"member": "Mg", "note": "The finer k-mesh moved r²SCAN+rVV10's binding energy from 1.71 to 1.48 eV, so it probably depends on the cell's size too. On that mesh the guest leaves a band partly filled, which at this coverage costs an energy that a lone atom wouldn't pay. The finer k-mesh moved r²SCAN+rVV10's barrier from 3.69 to 4.07 eV, so it probably depends on the cell's size too. On that mesh the guest leaves a band partly filled, which at this coverage costs an energy that a lone atom wouldn't pay.", "r²SCAN+rVV10": 4.07, "HSE06+rVV10": 4.01, "rev-vdW-DF2": 3.68, "RPBE": 3.55}, {"member": "Al", "note": "The finer k-mesh moved r²SCAN+rVV10's barrier from 3.14 to 3.45 eV, so it probably depends on the cell's size too. On that mesh the guest leaves a band partly filled, which at this coverage costs an energy that a lone atom wouldn't pay.", "r²SCAN+rVV10": 3.45, "HSE06+rVV10": 3.57, "rev-vdW-DF2": 3.4, "RPBE": 3.45}, {"member": "K", "note": "The finer k-mesh moved r²SCAN+rVV10's barrier from 6.50 to 7.02 eV, so it probably depends on the cell's size too. On that mesh the guest leaves a band partly filled, which at this coverage costs an energy that a lone atom wouldn't pay.", "r²SCAN+rVV10": 7.02, "HSE06+rVV10": 7.08, "rev-vdW-DF2": 6.4, "RPBE": 6.32}, {"member": "Ca", "note": "In r²SCAN+rVV10 the cell's moment is 2 μB at the upper landing and 0 at the top, so the barrier assumes that the spin changes freely on the way. The finer k-mesh moved r²SCAN+rVV10's barrier from 4.93 to 5.37 eV, so it probably depends on the cell's size too. On that mesh the guest leaves a band partly filled, which at this coverage costs an energy that a lone atom wouldn't pay.", "r²SCAN+rVV10": 5.37, "HSE06+rVV10": 5.35, "rev-vdW-DF2": 4.87, "RPBE": 4.88}, {"member": "Sc", "note": "In r²SCAN+rVV10 the cell's moment is 3 μB at the upper landing and 1 at the top, so the barrier assumes that the spin changes freely on the way. The finer k-mesh moved r²SCAN+rVV10's binding energy from 4.76 to 4.25 eV, so it probably depends on the cell's size too. On that mesh the guest leaves a band partly filled, which at this coverage costs an energy that a lone atom wouldn't pay.", "r²SCAN+rVV10": 3.37, "HSE06+rVV10": 3.27, "rev-vdW-DF2": 2.97, "RPBE": 2.99}, {"member": "Ti", "note": "In r²SCAN+rVV10 the cell's moment is 2 μB at the upper landing and 0 at the top, so the barrier assumes that the spin changes freely on the way. The finer k-mesh moved r²SCAN+rVV10's binding energy from 4.46 to 4.10 eV, so it probably depends on the cell's size too. On that mesh the guest leaves a band partly filled, which at this coverage costs an energy that a lone atom wouldn't pay.", "r²SCAN+rVV10": 3.31, "HSE06+rVV10": 3.36, "rev-vdW-DF2": 2.83, "RPBE": 2.95}, {"member": "V", "note": "In r²SCAN+rVV10 the cell's moment is 1 μB at the upper landing and 3 at the top, so the barrier assumes that the spin changes freely on the way. The program couldn't confirm that the top is a first-order saddle. One end of the highest band was in another electronic state than its minimum, and 0.11 eV from it. The finer k-mesh moved r²SCAN+rVV10's binding energy from 3.67 to 3.31 eV, so it probably depends on the cell's size too. On that mesh the guest leaves a band partly filled, which at this coverage costs an energy that a lone atom wouldn't pay.", "r²SCAN+rVV10": 2.92, "HSE06+rVV10": 3.01, "rev-vdW-DF2": 2.56, "RPBE": 2.56}, {"member": "Cr", "note": "In r²SCAN+rVV10 the cell's moment is 4 μB at the upper landing and 2 at the top, so the barrier assumes that the spin changes freely on the way. The finer k-mesh moved r²SCAN+rVV10's barrier from 3.08 to 3.39 eV, so it probably depends on the cell's size too. On that mesh the guest leaves a band partly filled, which at this coverage costs an energy that a lone atom wouldn't pay.", "r²SCAN+rVV10": 3.39, "HSE06+rVV10": 3.66, "rev-vdW-DF2": 2.77, "RPBE": 2.85}, {"member": "Mn", "note": "The finer k-mesh moved r²SCAN+rVV10's binding energy from 2.63 to 2.32 eV, so it probably depends on the cell's size too.", "r²SCAN+rVV10": 3.03, "HSE06+rVV10": 3.17, "rev-vdW-DF2": 2.7, "RPBE": 2.75}, {"member": "Fe", "note": "The finer k-mesh moved r²SCAN+rVV10's barrier from 2.94 to 3.21 eV, so it probably depends on the cell's size too.", "r²SCAN+rVV10": 3.21, "HSE06+rVV10": 3.12, "rev-vdW-DF2": 2.92, "RPBE": 2.95}, {"member": "Co", "r²SCAN+rVV10": 2.42, "HSE06+rVV10": 2.48, "rev-vdW-DF2": 2.24, "RPBE": 2.31}, {"member": "Ni", "r²SCAN+rVV10": 2.61, "HSE06+rVV10": 2.63, "rev-vdW-DF2": 2.37, "RPBE": 2.5}, {"member": "Cu", "note": "The finer k-mesh moved r²SCAN+rVV10's barrier from 2.46 to 2.74 eV, so it probably depends on the cell's size too. On that mesh the guest leaves a band partly filled, which at this coverage costs an energy that a lone atom wouldn't pay.", "r²SCAN+rVV10": 2.74, "HSE06+rVV10": 2.79, "rev-vdW-DF2": 2.46, "RPBE": 2.6}, {"member": "Zn", "note": "The finer k-mesh moved r²SCAN+rVV10's barrier from 2.90 to 3.42 eV, so it probably depends on the cell's size too.", "r²SCAN+rVV10": 3.42, "HSE06+rVV10": 3.7, "rev-vdW-DF2": 3.42, "RPBE": 3.68}, {"member": "Ga", "note": "The finer k-mesh moved r²SCAN+rVV10's barrier from 3.93 to 4.31 eV, so it probably depends on the cell's size too. On that mesh the guest leaves a band partly filled, which at this coverage costs an energy that a lone atom wouldn't pay.", "r²SCAN+rVV10": 4.31, "HSE06+rVV10": 4.31, "rev-vdW-DF2": 4.18, "RPBE": 4.3}, {"member": "Sr", "note": "In r²SCAN+rVV10 the cell's moment is 2 μB at the upper landing and 0 at the top, so the barrier assumes that the spin changes freely on the way. The finer k-mesh moved r²SCAN+rVV10's barrier from 5.79 to 6.22 eV, so it probably depends on the cell's size too. On that mesh the guest leaves a band partly filled, which at this coverage costs an energy that a lone atom wouldn't pay.", "r²SCAN+rVV10": 6.22, "HSE06+rVV10": 6.19, "rev-vdW-DF2": 5.64, "RPBE": 5.53}, {"member": "Zr", "note": "The finer k-mesh moved r²SCAN+rVV10's binding energy from 5.29 to 4.85 eV, so it probably depends on the cell's size too.", "r²SCAN+rVV10": 3.08, "HSE06+rVV10": 3.03, "rev-vdW-DF2": 2.67, "RPBE": 2.71}, {"member": "Nb", "note": "The finer k-mesh moved r²SCAN+rVV10's binding energy from 4.87 to 4.44 eV, so it probably depends on the cell's size too.", "r²SCAN+rVV10": 3.1, "HSE06+rVV10": 3.17, "rev-vdW-DF2": 2.69, "RPBE": 2.81}, {"member": "Mo", "note": "The finer k-mesh moved r²SCAN+rVV10's binding energy from 3.46 to 3.06 eV, so it probably depends on the cell's size too.", "r²SCAN+rVV10": 2.85, "HSE06+rVV10": 2.91, "rev-vdW-DF2": 2.53, "RPBE": 2.6}, {"member": "Ru", "note": "In r²SCAN+rVV10 the cell's moment is 2 μB at the upper landing and 0 at the top, so the barrier assumes that the spin changes freely on the way.", "r²SCAN+rVV10": 2.62, "HSE06+rVV10": 2.81, "rev-vdW-DF2": 2.14, "RPBE": 2.28}, {"member": "Rh", "r²SCAN+rVV10": 2.48, "HSE06+rVV10": 2.47, "rev-vdW-DF2": 2.3, "RPBE": 2.41}, {"member": "Pd", "note": "The finer k-mesh moved r²SCAN+rVV10's barrier from 2.55 to 2.85 eV, so it probably depends on the cell's size too.", "r²SCAN+rVV10": 2.85, "HSE06+rVV10": 2.98, "rev-vdW-DF2": 2.61, "RPBE": 2.74}, {"member": "Ag", "note": "The finer k-mesh moved r²SCAN+rVV10's barrier from 3.03 to 3.38 eV, so it probably depends on the cell's size too. On that mesh the guest leaves a band partly filled, which at this coverage costs an energy that a lone atom wouldn't pay.", "r²SCAN+rVV10": 3.38, "HSE06+rVV10": 3.54, "rev-vdW-DF2": 3.07, "RPBE": 3.36}, {"member": "Cd", "note": "The finer k-mesh moved r²SCAN+rVV10's barrier from 4.37 to 4.90 eV, so it probably depends on the cell's size too.", "r²SCAN+rVV10": 4.9, "HSE06+rVV10": 5.03, "rev-vdW-DF2": 4.71, "RPBE": 5.01}, {"member": "In", "note": "The finer k-mesh moved r²SCAN+rVV10's barrier from 5.31 to 5.75 eV, so it probably depends on the cell's size too. On that mesh the guest leaves a band partly filled, which at this coverage costs an energy that a lone atom wouldn't pay.", "r²SCAN+rVV10": 5.75, "HSE06+rVV10": 5.76, "rev-vdW-DF2": 5.45, "RPBE": 5.42}, {"member": "Sn", "note": "In r²SCAN+rVV10 the cell's moment is 2 μB at the upper landing and 0 at the top, so the barrier assumes that the spin changes freely on the way. The finer k-mesh moved r²SCAN+rVV10's binding energy from 2.20 to 1.94 eV, so it probably depends on the cell's size too. On that mesh the guest leaves a band partly filled, which at this coverage costs an energy that a lone atom wouldn't pay.", "r²SCAN+rVV10": 4.34, "HSE06+rVV10": 4.15, "rev-vdW-DF2": 4.2, "RPBE": 4.16}, {"member": "Sb", "note": "The finer k-mesh moved r²SCAN+rVV10's binding energy from 0.65 to 0.47 eV, so it probably depends on the cell's size too. The finer k-mesh moved r²SCAN+rVV10's barrier from 3.41 to 3.79 eV, so it probably depends on the cell's size too.", "r²SCAN+rVV10": 3.79, "HSE06+rVV10": 3.73, "rev-vdW-DF2": 3.34, "RPBE": 3.25}, {"member": "Cs", "note": "The finer k-mesh moved r²SCAN+rVV10's barrier from 8.16 to 8.71 eV, so it probably depends on the cell's size too. On that mesh the guest leaves a band partly filled, which at this coverage costs an energy that a lone atom wouldn't pay.", "r²SCAN+rVV10": 8.71, "HSE06+rVV10": 8.66, "rev-vdW-DF2": 7.94, "RPBE": 7.79}, {"member": "Hf", "note": "The finer k-mesh moved r²SCAN+rVV10's binding energy from 5.32 to 4.78 eV, so it probably depends on the cell's size too.", "r²SCAN+rVV10": 2.71, "HSE06+rVV10": 2.65, "rev-vdW-DF2": 2.38, "RPBE": 2.38}, {"member": "Ta", "note": "The finer k-mesh moved r²SCAN+rVV10's binding energy from 5.62 to 5.16 eV, so it probably depends on the cell's size too. The finer k-mesh moved r²SCAN+rVV10's barrier from 2.45 to 2.78 eV, so it probably depends on the cell's size too.", "r²SCAN+rVV10": 2.78, "HSE06+rVV10": 2.85, "rev-vdW-DF2": 2.35, "RPBE": 2.39}, {"member": "W", "note": "The finer k-mesh moved r²SCAN+rVV10's binding energy from 4.74 to 4.32 eV, so it probably depends on the cell's size too.", "r²SCAN+rVV10": 2.56, "HSE06+rVV10": 2.65, "rev-vdW-DF2": 2.23, "RPBE": 2.26}, {"member": "Re", "note": "The finer k-mesh moved r²SCAN+rVV10's binding energy from 4.15 to 3.84 eV, so it probably depends on the cell's size too.", "r²SCAN+rVV10": 1.9, "HSE06+rVV10": 1.95, "rev-vdW-DF2": 1.68, "RPBE": 1.65}, {"member": "Ir", "note": "The finer k-mesh moved r²SCAN+rVV10's barrier from 1.90 to 2.25 eV, so it probably depends on the cell's size too.", "r²SCAN+rVV10": 2.25, "HSE06+rVV10": 2.32, "rev-vdW-DF2": 1.95, "RPBE": 1.96}, {"member": "Pt", "note": "The finer k-mesh moved r²SCAN+rVV10's barrier from 2.02 to 2.36 eV, so it probably depends on the cell's size too.", "r²SCAN+rVV10": 2.36, "HSE06+rVV10": 2.51, "rev-vdW-DF2": 2.15, "RPBE": 2.27}, {"member": "Au", "note": "The finer k-mesh moved r²SCAN+rVV10's binding energy from 1.49 to 1.24 eV, so it probably depends on the cell's size too. On that mesh the guest leaves a band partly filled, which at this coverage costs an energy that a lone atom wouldn't pay.", "r²SCAN+rVV10": 2.51, "HSE06+rVV10": 2.53, "rev-vdW-DF2": 2.34, "RPBE": 2.5}, {"member": "Pb", "note": "In r²SCAN+rVV10 the cell's moment is 2 μB at the upper landing and 0 at the top, so the barrier assumes that the spin changes freely on the way. The finer k-mesh moved r²SCAN+rVV10's barrier from 4.74 to 5.01 eV, so it probably depends on the cell's size too. On that mesh the guest leaves a band partly filled, which at this coverage costs an energy that a lone atom wouldn't pay.", "r²SCAN+rVV10": 5.01, "HSE06+rVV10": 4.82, "rev-vdW-DF2": 4.73, "RPBE": 4.81}], "agreement": {"margin": 0.1, "all methods": {"on_each_member's_sign": {"agree": 38, "disagree": 0}, "on_each_pair's_order": {"agree": 609, "disagree": 19, "too_close_to_tell": 75}}, "HSE06+rVV10 against r²SCAN+rVV10": {"on_each_member's_sign": {"agree": 38, "disagree": 0}, "on_each_pair's_order": {"agree": 647, "too_close_to_tell": 55}, "mean_difference": 0.0384, "mean_absolute_difference_as_percent_of_the_mean_size": 2.4, "mean_absolute_difference_in_changes_between_members_as_percent_of_their_mean_size": 7.9}, "rev-vdW-DF2 against r²SCAN+rVV10": {"on_each_member's_sign": {"agree": 38, "disagree": 0}, "on_each_pair's_order": {"agree": 637, "too_close_to_tell": 63}, "mean_difference": -0.333, "mean_absolute_difference_as_percent_of_the_mean_size": 9.0, "mean_absolute_difference_in_changes_between_members_as_percent_of_their_mean_size": 12.0}, "RPBE against r²SCAN+rVV10": {"on_each_member's_sign": {"agree": 38, "disagree": 0}, "on_each_pair's_order": {"agree": 623, "disagree": 12, "too_close_to_tell": 68}, "mean_difference": -0.281, "mean_absolute_difference_as_percent_of_the_mean_size": 8.2, "mean_absolute_difference_in_changes_between_members_as_percent_of_their_mean_size": 17.4}}}, {"quantity": "the atom's binding energy in the deepest minimum that was found at the opening with the sheet's atoms in their places, from the free atom (positive where it binds), in eV", "methods_and_checks": ["Plane-wave PAW DFT in our DFT code, on a neutral, free-standing sheet. r²SCAN+rVV10 (in TaS₂ and NbS₂, rev-vdW-DF2) relaxed the minima and paths, which the learned potential PET-MAD-S 1.6 proposed, and the other functionals are single points at its structures. The barriers are unchecked, as we found no measured one for a metal's passage through a known opening. Against related measurements, mostly on supported sheets or bulk crystals, r²SCAN+rVV10 missed two of our marks. Taking a top under the free atom's energy plus 0.3 eV as passable, it gave 4 of 5 reported outcomes (3 of them inferred with DFT's help), but not the only one that was blocked, Au at bilayer silica. For K on graphene it gave a binding 46% (0.46 eV) stronger, and a height just over 7% lower, than those on graphite, against marks of 25% and 7%. It met our marks on 6 bond lengths in graphene's holes (1.2% off on average; 4 are EXAFS fits of N-doped carbon powders) and on adatoms' sites and magnetism (5 of 6 right, but not Co's site). The search can miss a lower path or minimum. A second one, with other random starts and twice the effort, moved 5 of 58 random cases' barriers by over 0.1 eV: one down by 0.4 eV (53%), and four up by 8 to 14%. Another learned potential led DFT to a barrier over 0.1 eV lower in 2 of 27 (by 4 to 5%), and to such a deeper minimum in 1 of 28 (by 7% of its binding). Cells about twice as large moved 10 barriers by 0.05 eV on average (1.5% of their mean, but 45% of the smallest), and their binding energies by up to 7%, though the cases that depend most on the k-mesh weren't among them. In 4 cases VASP, on the same structures, differed by up to 0.02 eV in the barrier (at most 8%) and up to 0.13 eV in the binding energy (29% of that one)."], "members": [{"member": "Li", "note": "The finer k-mesh moved r²SCAN+rVV10's barrier from 3.70 to 3.99 eV, so it probably depends on the cell's size too. On that mesh the guest leaves a band partly filled, which at this coverage costs an energy that a lone atom wouldn't pay.", "r²SCAN+rVV10": 2.83, "HSE06+rVV10": 2.75, "rev-vdW-DF2": 2.83, "RPBE": 2.6}, {"member": "Na", "note": "The finer k-mesh moved r²SCAN+rVV10's barrier from 4.86 to 5.27 eV, so it probably depends on the cell's size too. On that mesh the guest leaves a band partly filled, which at this coverage costs an energy that a lone atom wouldn't pay.", "r²SCAN+rVV10": 2.4, "HSE06+rVV10": 2.26, "rev-vdW-DF2": 2.26, "RPBE": 2.03}, {"member": "Mg", "note": "The finer k-mesh moved r²SCAN+rVV10's binding energy from 1.71 to 1.48 eV, so it probably depends on the cell's size too. On that mesh the guest leaves a band partly filled, which at this coverage costs an energy that a lone atom wouldn't pay. The finer k-mesh moved r²SCAN+rVV10's barrier from 3.69 to 4.07 eV, so it probably depends on the cell's size too. On that mesh the guest leaves a band partly filled, which at this coverage costs an energy that a lone atom wouldn't pay.", "r²SCAN+rVV10": 1.48, "HSE06+rVV10": 1.19, "rev-vdW-DF2": 1.27, "RPBE": 0.95}, {"member": "Al", "note": "The finer k-mesh moved r²SCAN+rVV10's barrier from 3.14 to 3.45 eV, so it probably depends on the cell's size too. On that mesh the guest leaves a band partly filled, which at this coverage costs an energy that a lone atom wouldn't pay.", "r²SCAN+rVV10": 2.35, "HSE06+rVV10": 2.36, "rev-vdW-DF2": 2.48, "RPBE": 2.05}, {"member": "K", "note": "The finer k-mesh moved r²SCAN+rVV10's barrier from 6.50 to 7.02 eV, so it probably depends on the cell's size too. On that mesh the guest leaves a band partly filled, which at this coverage costs an energy that a lone atom wouldn't pay.", "r²SCAN+rVV10": 2.8, "HSE06+rVV10": 2.66, "rev-vdW-DF2": 2.65, "RPBE": 2.34}, {"member": "Ca", "note": "The finer k-mesh moved r²SCAN+rVV10's barrier from 4.93 to 5.37 eV, so it probably depends on the cell's size too. On that mesh the guest leaves a band partly filled, which at this coverage costs an energy that a lone atom wouldn't pay.", "r²SCAN+rVV10": 3.68, "HSE06+rVV10": 3.24, "rev-vdW-DF2": 3.47, "RPBE": 2.97}, {"member": "Sc", "note": "The finer k-mesh moved r²SCAN+rVV10's binding energy from 4.76 to 4.25 eV, so it probably depends on the cell's size too. On that mesh the guest leaves a band partly filled, which at this coverage costs an energy that a lone atom wouldn't pay.", "r²SCAN+rVV10": 4.25, "HSE06+rVV10": 3.83, "rev-vdW-DF2": 4.41, "RPBE": 3.82}, {"member": "Ti", "note": "The finer k-mesh moved r²SCAN+rVV10's binding energy from 4.46 to 4.10 eV, so it probably depends on the cell's size too. On that mesh the guest leaves a band partly filled, which at this coverage costs an energy that a lone atom wouldn't pay.", "r²SCAN+rVV10": 4.1, "HSE06+rVV10": 3.79, "rev-vdW-DF2": 4.7, "RPBE": 4.07}, {"member": "V", "note": "The program couldn't confirm that the top is a first-order saddle. One end of the highest band was in another electronic state than its minimum, and 0.11 eV from it. The finer k-mesh moved r²SCAN+rVV10's binding energy from 3.67 to 3.31 eV, so it probably depends on the cell's size too. On that mesh the guest leaves a band partly filled, which at this coverage costs an energy that a lone atom wouldn't pay.", "r²SCAN+rVV10": 3.31, "HSE06+rVV10": 2.97, "rev-vdW-DF2": 3.87, "RPBE": 3.23}, {"member": "Cr", "note": "The finer k-mesh moved r²SCAN+rVV10's barrier from 3.08 to 3.39 eV, so it probably depends on the cell's size too. On that mesh the guest leaves a band partly filled, which at this coverage costs an energy that a lone atom wouldn't pay.", "r²SCAN+rVV10": 2.39, "HSE06+rVV10": 2.18, "rev-vdW-DF2": 2.65, "RPBE": 2.07}, {"member": "Mn", "note": "The finer k-mesh moved r²SCAN+rVV10's binding energy from 2.63 to 2.32 eV, so it probably depends on the cell's size too.", "r²SCAN+rVV10": 2.32, "HSE06+rVV10": 1.83, "rev-vdW-DF2": 2.56, "RPBE": 2.03}, {"member": "Fe", "note": "The finer k-mesh moved r²SCAN+rVV10's barrier from 2.94 to 3.21 eV, so it probably depends on the cell's size too.", "r²SCAN+rVV10": 3.61, "HSE06+rVV10": 2.69, "rev-vdW-DF2": 3.91, "RPBE": 3.21}, {"member": "Co", "r²SCAN+rVV10": 3.54, "HSE06+rVV10": 2.68, "rev-vdW-DF2": 3.98, "RPBE": 3.19}, {"member": "Ni", "r²SCAN+rVV10": 4.22, "HSE06+rVV10": 3.34, "rev-vdW-DF2": 4.44, "RPBE": 3.65}, {"member": "Cu", "note": "The finer k-mesh moved r²SCAN+rVV10's barrier from 2.46 to 2.74 eV, so it probably depends on the cell's size too. On that mesh the guest leaves a band partly filled, which at this coverage costs an energy that a lone atom wouldn't pay.", "r²SCAN+rVV10": 2.89, "HSE06+rVV10": 2.4, "rev-vdW-DF2": 2.53, "RPBE": 1.96}, {"member": "Zn", "note": "The finer k-mesh moved r²SCAN+rVV10's barrier from 2.90 to 3.42 eV, so it probably depends on the cell's size too.", "r²SCAN+rVV10": 0.18, "HSE06+rVV10": 0.19, "rev-vdW-DF2": 0.15, "RPBE": -0.15}, {"member": "Ga", "note": "The finer k-mesh moved r²SCAN+rVV10's barrier from 3.93 to 4.31 eV, so it probably depends on the cell's size too. On that mesh the guest leaves a band partly filled, which at this coverage costs an energy that a lone atom wouldn't pay.", "r²SCAN+rVV10": 2.21, "HSE06+rVV10": 2.21, "rev-vdW-DF2": 2.31, "RPBE": 1.83}, {"member": "Sr", "note": "The finer k-mesh moved r²SCAN+rVV10's barrier from 5.79 to 6.22 eV, so it probably depends on the cell's size too. On that mesh the guest leaves a band partly filled, which at this coverage costs an energy that a lone atom wouldn't pay.", "r²SCAN+rVV10": 3.67, "HSE06+rVV10": 3.33, "rev-vdW-DF2": 3.39, "RPBE": 2.9}, {"member": "Zr", "note": "The finer k-mesh moved r²SCAN+rVV10's binding energy from 5.29 to 4.85 eV, so it probably depends on the cell's size too.", "r²SCAN+rVV10": 4.85, "HSE06+rVV10": 5.09, "rev-vdW-DF2": 5.47, "RPBE": 4.7}, {"member": "Nb", "note": "The finer k-mesh moved r²SCAN+rVV10's binding energy from 4.87 to 4.44 eV, so it probably depends on the cell's size too.", "r²SCAN+rVV10": 4.44, "HSE06+rVV10": 4.51, "rev-vdW-DF2": 5.27, "RPBE": 4.33}, {"member": "Mo", "note": "The finer k-mesh moved r²SCAN+rVV10's binding energy from 3.46 to 3.06 eV, so it probably depends on the cell's size too.", "r²SCAN+rVV10": 3.06, "HSE06+rVV10": 3.06, "rev-vdW-DF2": 4.15, "RPBE": 3.1}, {"member": "Ru", "r²SCAN+rVV10": 4.53, "HSE06+rVV10": 4.27, "rev-vdW-DF2": 4.96, "RPBE": 3.97}, {"member": "Rh", "r²SCAN+rVV10": 4.2, "HSE06+rVV10": 3.94, "rev-vdW-DF2": 4.64, "RPBE": 3.62}, {"member": "Pd", "note": "The finer k-mesh moved r²SCAN+rVV10's barrier from 2.55 to 2.85 eV, so it probably depends on the cell's size too.", "r²SCAN+rVV10": 3.67, "HSE06+rVV10": 3.26, "rev-vdW-DF2": 3.41, "RPBE": 2.5}, {"member": "Ag", "note": "The finer k-mesh moved r²SCAN+rVV10's barrier from 3.03 to 3.38 eV, so it probably depends on the cell's size too. On that mesh the guest leaves a band partly filled, which at this coverage costs an energy that a lone atom wouldn't pay.", "r²SCAN+rVV10": 1.46, "HSE06+rVV10": 1.33, "rev-vdW-DF2": 1.27, "RPBE": 0.69}, {"member": "Cd", "note": "The finer k-mesh moved r²SCAN+rVV10's barrier from 4.37 to 4.90 eV, so it probably depends on the cell's size too.", "r²SCAN+rVV10": 0.24, "HSE06+rVV10": 0.22, "rev-vdW-DF2": 0.17, "RPBE": -0.18}, {"member": "In", "note": "The finer k-mesh moved r²SCAN+rVV10's barrier from 5.31 to 5.75 eV, so it probably depends on the cell's size too. On that mesh the guest leaves a band partly filled, which at this coverage costs an energy that a lone atom wouldn't pay.", "r²SCAN+rVV10": 2.23, "HSE06+rVV10": 2.21, "rev-vdW-DF2": 2.28, "RPBE": 1.76}, {"member": "Sn", "note": "The finer k-mesh moved r²SCAN+rVV10's binding energy from 2.20 to 1.94 eV, so it probably depends on the cell's size too. On that mesh the guest leaves a band partly filled, which at this coverage costs an energy that a lone atom wouldn't pay.", "r²SCAN+rVV10": 1.94, "HSE06+rVV10": 1.88, "rev-vdW-DF2": 2.25, "RPBE": 1.6}, {"member": "Sb", "note": "The finer k-mesh moved r²SCAN+rVV10's binding energy from 0.65 to 0.47 eV, so it probably depends on the cell's size too. The finer k-mesh moved r²SCAN+rVV10's barrier from 3.41 to 3.79 eV, so it probably depends on the cell's size too.", "r²SCAN+rVV10": 0.47, "HSE06+rVV10": 0.59, "rev-vdW-DF2": 0.8, "RPBE": 0.07}, {"member": "Cs", "note": "The finer k-mesh moved r²SCAN+rVV10's barrier from 8.16 to 8.71 eV, so it probably depends on the cell's size too. On that mesh the guest leaves a band partly filled, which at this coverage costs an energy that a lone atom wouldn't pay.", "HSE06+rVV10": 2.89, "rev-vdW-DF2": 2.85, "RPBE": 2.47}, {"member": "Hf", "note": "The finer k-mesh moved r²SCAN+rVV10's binding energy from 5.32 to 4.78 eV, so it probably depends on the cell's size too.", "r²SCAN+rVV10": 4.78, "HSE06+rVV10": 4.67, "rev-vdW-DF2": 4.92, "RPBE": 4.19}, {"member": "Ta", "note": "The finer k-mesh moved r²SCAN+rVV10's binding energy from 5.62 to 5.16 eV, so it probably depends on the cell's size too. The finer k-mesh moved r²SCAN+rVV10's barrier from 2.45 to 2.78 eV, so it probably depends on the cell's size too.", "r²SCAN+rVV10": 5.16, "HSE06+rVV10": 5.09, "rev-vdW-DF2": 5.51, "RPBE": 4.68}, {"member": "W", "note": "The finer k-mesh moved r²SCAN+rVV10's binding energy from 4.74 to 4.32 eV, so it probably depends on the cell's size too.", "r²SCAN+rVV10": 4.32, "HSE06+rVV10": 4.31, "rev-vdW-DF2": 5.17, "RPBE": 4.07}, {"member": "Re", "note": "The finer k-mesh moved r²SCAN+rVV10's binding energy from 4.15 to 3.84 eV, so it probably depends on the cell's size too.", "r²SCAN+rVV10": 3.84, "HSE06+rVV10": 3.56, "rev-vdW-DF2": 4.29, "RPBE": 3.3}, {"member": "Ir", "note": "The finer k-mesh moved r²SCAN+rVV10's barrier from 1.90 to 2.25 eV, so it probably depends on the cell's size too.", "r²SCAN+rVV10": 4.86, "HSE06+rVV10": 4.78, "rev-vdW-DF2": 5.23, "RPBE": 4.13}, {"member": "Pt", "note": "The finer k-mesh moved r²SCAN+rVV10's barrier from 2.02 to 2.36 eV, so it probably depends on the cell's size too.", "r²SCAN+rVV10": 4.63, "HSE06+rVV10": 4.49, "rev-vdW-DF2": 4.61, "RPBE": 3.59}, {"member": "Au", "note": "The finer k-mesh moved r²SCAN+rVV10's binding energy from 1.49 to 1.24 eV, so it probably depends on the cell's size too. On that mesh the guest leaves a band partly filled, which at this coverage costs an energy that a lone atom wouldn't pay.", "r²SCAN+rVV10": 1.24, "HSE06+rVV10": 1.01, "rev-vdW-DF2": 1.18, "RPBE": 0.33}, {"member": "Pb", "note": "The finer k-mesh moved r²SCAN+rVV10's barrier from 4.74 to 5.01 eV, so it probably depends on the cell's size too. On that mesh the guest leaves a band partly filled, which at this coverage costs an energy that a lone atom wouldn't pay.", "r²SCAN+rVV10": 1.84, "HSE06+rVV10": 1.81, "rev-vdW-DF2": 2.17, "RPBE": 1.51}]}]}